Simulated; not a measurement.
{"formula": "Li3SbO4", "space_group": "P2/c", "property": "point defect", "of": {"defect": "Si on Sb's site"}, "method": {"name": "HSE06 supercell at one k-point, with the atoms held where r²SCAN left them after a search in PBEsol, and corrected for its size", "program": "VASP 6.6.1, with our DFT code for the band gap and the permittivities, and pydefect 0.10.1 for the correction"}, "notes": ["Charges from +3 to −1 were calculated, in a supercell of 96 atoms whose images lie 9.9 Å apart. There, at one mean-value k-point, away from Γ, VASP relaxed 16 defect structures with PBEsol, and then, with r²SCAN, the best at each charge that the defect held. A relaxation stops, often at its first step in the second functional, once it is predicted to gain under 4 meV more in the first or 8 meV in the second, and that gain is counted. One that runs out of steps may have up to 50 meV left. The size correction (after Kumagai and Oba) uses a static permittivity of 11.6 to 14.1 by axis.", "VASP then ran HSE06 on four of the defect's structures and on the perfect cell, with the atoms held. Those are the states that were stable in r²SCAN or might become so, and the hybrid hasn't tested any other charge. The valence-band top is the perfect cell's highest level, moved by r²SCAN's step from its k-point to the true top, and the gap of 5.1 eV is HSE06's by our DFT code. These values leave out spin–orbit coupling, which hardly changes the ground state's gap.", "This Si has no valence electron left to give once the defect's charge is −1, so at +1 the further holes are on the host's atoms. Only the nearest neighbours are listed, so longer bonds may be left out.", "The remaining notes are on the crystal's structure and ground state.", "The gap in r²SCAN is typically 20 to 30% too narrow, by our tests."], "caution": "Some of these results are doubtful; see the notes after them.", "values": {"host_band_gap_eV": 5.15, "stable_charges": [1, -1], "further_charges_may_be_stable": true, "transition_levels": [{"charges": "+1/-1", "above_valence_band_eV": 1.62, "below_conduction_band_eV": 3.53}]}, "structure": {"cell": {"a": 5.113, "b": 6.079, "c": 5.113, "beta": 108.54}, "sites": [["Li", "2e", 0, 0.0709, 0.25], ["Li", "2e", 0, 0.6469, 0.25], ["Li", "2f", 0.5, 0.8891, 0.25], ["Sb", "2f", 0.5, 0.3555, 0.25], ["O", "4g", 0.255, 0.1386, 0.0227], ["O", "4g", 0.2762, 0.3977, 0.5061]], "relaxed_in": "r²SCAN", "starting_structure": "a measured one from the Crystallography Open Database"}, "ground_state": {"method": "r²SCAN", "program": "our DFT code", "energy_above_hull_meV_per_atom": 0, "magnetic_order": "none"}, "notes_on_the_results": {"notes": ["As the Fermi level rises through the gap, the defect's charge goes from +1 to −1. (+1/−1) lies 1.62 eV above the valence-band top and 3.53 eV below the conduction-band bottom. It takes more than one electron at once, but there the charge 0 lies 0.03 eV higher, so near that a negative U isn't shown.", "Counting from the valence-band top, the study from r²SCAN's energies, in the same gap, has (+1/0) at 1.31 eV; (0/−1) at 1.70 eV.", "At a charge of −1, it has 6 O at 1.74 to 1.94 Å, where Sb had 6 O at 1.93 to 2.05 Å. At a charge of +1, it has 6 O at 1.74 to 1.81 Å, where Sb had 6 O at 1.93 to 2.05 Å, and lies 0.3 Å off the site, and two O have formed a bond of 1.56 Å.", "At a charge of +2, HSE06 leaves a force of 0.8 eV/Å, net of any in the perfect cell, on an atom of a localised state that misses being stable by 0.25 eV, so that state might gain up to some tenths of an eV by relaxing.", "HSE06 often makes so wide a gap too narrow, by a few tenths of an eV or, in the widest, by over 2 eV, so levels may lie further from one edge or both than is given, and one just inside the true gap may be missed."], "on_the_method": {"known_error": "Only two deep acceptors' levels were checked, which were 0.06 and 0.13 eV deeper than measured."}}, "run_times": {"this_property": ["Our DFT code, r²SCAN single point (16 atoms, 60 k-points): 8 s on 4 vCPUs (Intel Xeon 6975P-C).", "Our DFT code, HSE06 single point with band energies (16 atoms, 45 k-points, bands at 2 k-points): 59 s on 16 vCPUs (Intel Xeon).", "Our DFT code, r²SCAN single point with band energies (16 atoms, 126 k-points, bands at 4 k-points): 13 s on 4 vCPUs (Intel Xeon 6975P-C).", "Our DFT code, r²SCAN DFPT Γ-point phonons, permittivity and Born charges with their ground state (16 atoms, 60 k-points, further k-points of its own for the field's response): 26 s on 16 vCPUs (AMD EPYC).", "pydefect, finite-size charge corrections, 19 runs: 2 to 4 s each on 4 vCPUs (AMD EPYC), summing to 48 s.", "Its runs, timed or not, include those on the perfect crystal, and the semilocal search for the defect's structures."]}}